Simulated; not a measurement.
{"formula": "La4C2S", "space_group": "C2/m", "property": "relaxed structure and formation energy", "method": {"name": "r²SCAN+rVV10", "program": "dft", "known_error": "On layered crystals in our tests, it missed measured formation enthalpies by 0.08 eV per atom and volumes by 1.9% on average. Its competing phases and elements may have used any of our builds. Put on one zero, their energies agreed within 0.13 meV per atom in nine of ten, but about one magnetic run in fifty ended in another state."}, "notes": ["The states at the Fermi level are averaged over about 0.1 eV.", "A label such as La1 counts that element's sites, in the structure's order."], "values": {"formation_energy_eV_per_atom": -0.863, "cohesive_energy_eV_per_atom": 5.92, "band_gap_eV": 0.0, "states_at_fermi_level_per_eV_per_atom": 0.36, "unenhanced_sommerfeld_coefficient_mJ_per_K2_per_mol_of_atoms": 0.85, "density_g_per_cm3": 5.68, "volume_Å3_per_atom": 25.56, "magnetic_order": "antiferromagnetic", "kind_of_order_is_decided_in_this_method": true, "net_moment_μB_per_formula_unit": 0.0, "dimensions_of_bonding": 2, "is_polar": false, "nearest_neighbours_Å": {"La–C": 2.57, "La–S": 2.94}, "neighbours": {"La1": "3 C (1 at 2.57 and 2 at 2.60 Å) and 9 La at 3.68 to 3.89 Å", "La2": "3 C (2 at 2.76 and 1 at 2.77 Å), 3 S at 2.94 Å and 9 La at 3.68 to 3.89 Å [LaC₃S₃ octahedron, angles 83 to 94°]", "C": "6 La at 2.57 to 2.77 Å", "S": "6 La at 2.94 Å"}, "energy_above_hull_meV_per_atom": null}, "structure": {"cell": {"a": 6.719, "b": 3.89, "c": 13.757, "beta": 95.55}, "sites": [["La", "4i", 0.0711, 0, 0.3522], ["La", "4i", 0.306, 0, 0.861], ["C", "4i", 0.3825, 0, 0.2571], ["S", "2a", 0, 0, 0]], "relaxed_in": "r²SCAN+rVV10", "before_relaxation": {"source": "a calculated one from the Alexandria database", "space_group": "R-3m", "cell": {"a": 3.898, "c": 41.408}, "sites": [["La", "6c", 0, 0, 0.1157], ["La", "6c", 0, 0, 0.2879], ["C", "6c", 0, 0, 0.4189], ["S", "3a", 0, 0, 0]]}}, "notes_on_the_results": {"notes": ["A learned potential took the first steps in at least one of the crystal's relaxations, and DFT finished the one that gave this structure. No distortion of lower symmetry was looked for, except any that an order of spins or orbitals brings, so the crystal may be unstable against one.", "The energy above the hull has no value, since the competing phases weren't searched for spins that no one atom holds, which could lower them too. Nor were the elements, so the formation energy may be too low. The crystal's state without spin lies at least 34 meV per atom above the hull, by our list of measured and predicted phases in the same method, and perhaps much more.", "The crystal's relaxation began in space group R-3m with 7 atoms in the primitive cell, and didn't keep that symmetry.", "Through its 3 C, La1 shares edges with 3 La, and corners with 9 La (La–C–La 97 to 175°). Through its 3 C and 3 S, La2 shares edges with 12 La, and corners with 6 La (La–C/S–La 174 to 180°).", "The strongest bonds, judged by their lengths, form layers, and the shortest contact between those is La–La at 4.26 Å.", "The formation energy is relative to double hcp La, graphite and orthorhombic S₈.", "The spin density's absolute value adds up to 0.55 μB per formula unit, and the moments within atomic spheres, without their signs, to 0.05. Before it's relaxed, this state lies 1.2 meV per atom below the one without spin, and 1.0 on a finer k-mesh. DFT often gives a metal weak moments that the real one lacks, so this one's may not be real.", "Another pattern of the spins is too close in energy to rank, so the pattern is in doubt, and with it the bands near the Fermi level."]}, "run_times": {"relaxation_and_ground_state": ["The learned potential PET-MAD, first guess at the structure, which DFT may not use (7 atoms): 13 s on 4 vCPUs (AMD EPYC).", "r²SCAN+rVV10 single point, 9 runs (7 atoms): from 6 s (196 k-points, light settings) to 14 s (196 k-points, spin-polarised, light settings) on 4 vCPUs (AMD EPYC), summing to 95 s.", "r²SCAN+rVV10 single point, 2 runs (14 atoms, 98 k-points, spin-polarised, light settings): 12 to 17 s each on 16 vCPUs (AMD EPYC).", "r²SCAN+rVV10 relaxation, 3 runs (7 atoms): from 8 s (256 k-points, 4 steps) to 27 s (256 k-points, spin-polarised, 10 steps) on 16 vCPUs (AMD EPYC), summing to 48 s.", "r²SCAN+rVV10 relaxation, 2 runs (7 atoms, 100 k-points, 4 steps): 8 s each on 4 vCPUs (AMD EPYC).", "r²SCAN+rVV10 single point, 14 runs: from 8 s (7 atoms, 128 k-points, light settings) to 5.4 min (14 atoms, 392 k-points, spin-polarised) on 4 vCPUs (Intel Xeon), summing to 16 min.", "r²SCAN+rVV10 single point (14 atoms, 784 k-points, spin-polarised): 2.7 min on 16 vCPUs (Intel Xeon).", "r²SCAN+rVV10 relaxation (14 atoms, 392 k-points, spin-polarised, 7 steps): 5.7 min on 16 vCPUs (Intel Xeon).", "r²SCAN+rVV10 single point with band energies (14 atoms, 392 k-points, bands at 192 k-points, spin-polarised): 91 s on 16 vCPUs (Intel Xeon).", "Together these used 4.2 vCPU-hours."]}}